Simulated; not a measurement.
{"formula": "CuFeS2", "space_group": "I-42d", "property": "the electronic and static permittivities, Born charges and optical vibrations at Γ", "method": {"name": "the dielectric response, starting from the crystal as relaxed in revPBE", "program": "our DFT code", "as_run": ["Our DFT code calculated the response to a field and the vibrations at Γ by perturbation theory in revPBE, for the relaxed crystal, in its magnetic order. The k-mesh may be coarse for the vibrations. It wasn't refined further, since a small error in their forces would change the static permittivity by under 4%."], "in_general": "Perturbation theory gives the electronic permittivity and, except in most magnets, the Born charges. Where it can't take the ground state's functional, another stands in. Harmonic vibrations give the ions' part. Against measurements, r²SCAN's electronic permittivity was typically 5% off (HSE06's 2%), at worst 31% high or 66% low, and the top frequency 3%. Across 120 crystals, r²SCAN's static permittivity was typically 4% off below 20, and 21% above. Our DFT code gives the electrons' response and force constants. A repeat uses VASP. Our own scripts take slopes where runs give only forces or Berry phases, impose symmetry and sum rules, find the modes, and apply Gonze and Lee's formulas.", "caveats": ["In our tests r²SCAN's ε∞ was 7% above measurement in GaAs, but 29% in Cu₂O, whose band edge has d states.", "The ground state's runs didn't search the filling of the open d or f shell, so a state of lower energy, perhaps with a gap, may have been missed."]}, "caution": "Some of these results are doubtful; see the notes after them.", "values": {"electronic_permittivity": null, "static_permittivity": null, "refractive_index": null, "birefringence": null, "lowest_optical_vibration_at_Γ_in_cm⁻¹": null, "highest_vibration_at_Γ_without_the_longitudinal_shift_in_cm⁻¹": null, "highest_vibration_at_Γ_with_the_longitudinal_shift_in_cm⁻¹": null}, "structure": {"cell": {"a": 5.318, "c": 10.485}, "sites": [["Cu", "4a", 0, 0, 0], ["Fe", "4b", 0, 0, 0.5], ["S", "8d", 0.2598, 0.25, 0.125]], "relaxed_in": "revPBE", "starting_structure": "a measured one from the Crystallography Open Database"}, "notes_on_the_results": {"notes": ["Our DFT code calculated the response to a field and the vibrations at Γ by perturbation theory in revPBE, for the relaxed crystal, in its magnetic order. The k-mesh may be coarse for the vibrations. It wasn't refined further, since a small error in their forces would change the static permittivity by under 4%.", "This tool's values are printed only as calculated, and are too unsure to count as results. In revPBE the gap is only 0.07 eV, which is under the limit that we set for relying on the response to a field.", "Electronic permittivity ε∞, with the ions held: 25.78 in the plane of a and b and 28.26 along c, with a mean of 26.60. Well below the gap and above the vibrations, the mean gives a refractive index of 5.158, and the birefringence is 0.238, with the higher index for a field along c. In revPBE, whose gaps are usually too narrow, the least direct gap is only 0.37 eV, so the index and the figures that follow from it may be too large. In our tests r²SCAN's ε∞ was 7% above measurement in GaAs, but 29% in Cu₂O, whose band edge has d states.", "Born charges in e, as means over directions: Cu +0.82, Fe +3.25, S −2.03 (principal values −3.50, −1.92 and −0.68).", "Static permittivity, with the ions free and the cell held: 29.9 in the plane of a and b and 32.2 along c, with a mean of 30.7. Of the 4.09 that the ions add to the mean, 1.20 comes from the vibration at 294 cm⁻¹ (kinetic energy 61% S and 38% Fe), 1.08 from that at 327 cm⁻¹ (68% S and 32% Fe) and 0.92 from that at 342 cm⁻¹ (72% S and 28% Fe). The lowest vibration that adds 0.1 or more is at 79 cm⁻¹ (76% Cu and 18% S), and adds 0.13. The polar vibrations' mean frequency, weighted by what each adds and taken over inverse squares, is 217 cm⁻¹.", "Optical vibrations at Γ, without the longitudinal shift, in cm⁻¹: 79* (×2), 88, 89*, 103* (×2), 170* (×2), 180, 243*, 245* (×2), 267, 275, 294* (×2), 312, 313, 327* (×2), 342*. Those marked * are infrared-active. The lowest one's kinetic energy is 76% Cu and 18% S, and the highest one's 72% S and 28% Fe. With the field that a long polar wave brings, the highest frequency in any direction is 359 cm⁻¹."], "on_the_method": {"caveats": ["This tool's values are printed only as calculated, and are too unsure to count as results.", "In revPBE, whose gaps are usually too narrow, the least direct gap is only 0.37 eV, so the index and the figures that follow from it may be too large."]}}, "run_times": {"this_calculation": ["Our DFT code, revPBE DFPT Γ-point phonons, permittivity and Born charges with their ground state (8 atoms, 245 k-points, 768-point k-mesh for the field's response in a reduced basis, spin-polarised): 9.2 min on 16 vCPUs (AMD EPYC)."]}}